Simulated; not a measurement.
{"formula": "Cs3LaAc2S6", "space_group": "C2/m", "property": "electric field gradients and quadrupole couplings", "method": {"name": "r²SCAN+rVV10", "program": "dft", "known_error": "In our tests on 74 crystals, 83 quadrupole couplings of various elements lay typically 10% from the measured ones, and within 25% four times in five, though small ones can be far off."}, "notes": ["The gradients are for atoms at rest. Vzz is the tensor's principal value of largest size. A coupling is the size of eQVzz/h, for the isotope's tabulated quadrupole moment Q (Stone, IAEA, INDC(NDS)-0833, 2021). A site's number counts its element's sites in the structure's order.", "We haven't compared a gradient at Ac with measurement, so the known error doesn't cover it.", "The values leave out spin–orbit coupling.", "The remaining notes are on the crystal's structure and ground state.", "The gap in r²SCAN+rVV10 is typically 20 to 30% too narrow, by our tests."], "structure": {"cell": {"a": 7.63, "b": 13.215, "c": 8.443, "beta": 107.55}, "sites": [["Cs", "2a", 0, 0, 0], ["Cs", "4g", 0, 0.3326, 0], ["La", "2d", 0, 0.5, 0.5], ["Ac", "4h", 0, 0.1666, 0.5], ["S", "4i", 0.2386, 0, 0.6931], ["S", "8j", 0.2272, 0.3371, 0.6927]], "relaxed_in": "r²SCAN+rVV10", "starting_structure": "a calculated one from the Alexandria database"}, "values": {"sites": {"Cs1": {"Vzz_1e21_V_per_m2": -11.9, "asymmetry": 0.01, "isotope": "133Cs", "quadrupole_coupling_size_MHz": 0.987, "highest_NQR_line_MHz": 0.212}, "Cs2": {"Vzz_1e21_V_per_m2": -11.8, "asymmetry": 0.02, "isotope": "133Cs", "quadrupole_coupling_size_MHz": 0.978, "highest_NQR_line_MHz": 0.209}, "La": {"Vzz_1e21_V_per_m2": 5.61, "asymmetry": 0.02, "Vzz_axis": "at 58° to its shortest bond (to S)", "isotope": "139La", "quadrupole_coupling_size_MHz": 27.9, "highest_NQR_line_MHz": 5.99}, "Ac": {"Vzz_1e21_V_per_m2": 16.8, "asymmetry": 0.01}, "S1": {"Vzz_1e21_V_per_m2": 0.4, "asymmetry": 0.29, "isotope": "33S", "quadrupole_coupling_size_MHz": 0.679, "highest_NQR_line_MHz": 0.344}, "S2": {"Vzz_1e21_V_per_m2": 0.39, "asymmetry": 0.25, "isotope": "33S", "quadrupole_coupling_size_MHz": 0.658, "highest_NQR_line_MHz": 0.333}}}, "ground_state": {"method": "r²SCAN+rVV10", "program": "dft", "energy_above_hull_meV_per_atom": 3, "magnetic_order": "none"}, "run_times": {"this_property": ["r²SCAN+rVV10 single point with electric field gradients (12 atoms, 100 k-points): 11 s on 16 vCPUs (AMD EPYC)."]}}